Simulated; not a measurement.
{"formula": "RbLiTl2Se2", "space_group": "Pmc2_1", "property": "electric field gradients and quadrupole couplings", "method": {"name": "r²SCAN+rVV10", "program": "dft", "known_error": "In our tests on 74 crystals, 83 quadrupole couplings of various elements lay typically 10% from the measured ones, and within 25% four times in five, though small ones can be far off."}, "notes": ["The gradients are for atoms at rest. Vzz is the tensor's principal value of largest size. A coupling is the size of eQVzz/h, for the isotope's tabulated quadrupole moment Q (Stone, IAEA, INDC(NDS)-0833, 2021). A site's number counts its element's sites in the structure's order.", "Spin–orbit coupling is left out, which can move the gradients at and beside Tl. In our tests it moved some heavy elements' by next to nothing, and Bi's in Bi₂Se₃ by over half.", "We haven't compared a gradient at Tl1 and Tl2 with measurement, so the known error doesn't cover it.", "The remaining notes are on the crystal's structure and ground state.", "The gap in r²SCAN+rVV10 is typically 20 to 30% too narrow, by our tests.", "With spin–orbit coupling a gap in r²SCAN+rVV10 is usually too narrow, so it needn't be nearer the real one than the gap without."], "caution": "Some of these results are doubtful; see the notes after them.", "values": {"sites": {"Rb": {"Vzz_1e21_V_per_m2": -3.66, "asymmetry": 0.34, "isotope": "87Rb", "quadrupole_coupling_size_MHz": 11.8, "highest_NQR_line_MHz": 6.01}, "Li": {"Vzz_1e21_V_per_m2": 0.26, "asymmetry": 0.04, "Vzz_axis": "at 88° to its shortest bond (to Se)", "isotope": "7Li", "quadrupole_coupling_size_MHz": 0.253, "highest_NQR_line_MHz": 0.127}, "Tl1": {"Vzz_1e21_V_per_m2": 10.0, "asymmetry": 0.87}, "Tl2": {"Vzz_1e21_V_per_m2": -3.28, "asymmetry": 0.51}, "Se1": {"Vzz_1e21_V_per_m2": -7.52, "asymmetry": 0.35}, "Se2": {"Vzz_1e21_V_per_m2": 5.07, "asymmetry": 0.75}}}, "structure": {"cell": {"a": 4.43, "b": 10.779, "c": 7.5}, "sites": [["Rb", "2a", 0, 0.0245, 0], ["Li", "2b", 0.5, 0.2357, 0.4098], ["Tl", "2a", 0, 0.3605, 0.6619], ["Tl", "2b", 0.5, 0.3894, 0.0285], ["Se", "2a", 0, 0.2722, 0.2685], ["Se", "2b", 0.5, 0.175, 0.7308]], "relaxed_in": "r²SCAN+rVV10", "starting_structure": "a calculated one from the Alexandria database"}, "ground_state": {"method": "r²SCAN+rVV10", "program": "dft", "energy_above_hull_meV_per_atom": 35, "magnetic_order": "none"}, "notes_on_the_results": {"notes": ["Among the atoms of Li, Vzz lies along 2 different directions.", "Where the asymmetry is near 1, Vzz's sign and axis say little."]}, "run_times": {"this_property": ["r²SCAN+rVV10 single point with electric field gradients (12 atoms, 120 k-points): 52 s on 4 vCPUs (Intel Xeon)."]}}